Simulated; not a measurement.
{"formula": "HoCoB5O10", "space_group": "P2_1/c", "property": "magnetic ground state among collinear orders", "method": {"name": "r²SCAN+U (U = 2.3 eV on Co)", "program": "our DFT code", "known_error": "On oxides and halides with a U in our tests, it told rightly whether a magnet has a net moment or is an antiferromagnet in 158 of 184, missed measured ordered moments by 0.3 μB on average, and gave an order to 10 of 11 that really have none. Its competing phases and elements may have used any of our builds. Put on one zero, their energies agreed within 0.13 meV per atom in nine of ten, but about one magnetic run in fifty ended in another state."}, "notes": ["The moments are spins alone, and a site's is that within a sphere whose radius is about 0.4 of its atom's shortest bond.", "A label such as O9 counts that element's sites, in the structure's order.", "Ho is calculated as trivalent, with its 4f electrons held in the core, so their moment and levels are left out. Its PAW file is pslibrary's, regenerated with an added f projector that was set by agreement with VASP.", "In our tests on oxides, the gap in r²SCAN with a U missed measured ones by 0.5 eV on average, and was about as often too wide as too narrow."], "caution": "Some of these results are doubtful; see the notes after them.", "values": {"magnetic_order_without_4f_moments": "ferromagnetic", "kind_of_order_is_decided_in_this_method": false, "net_moment_without_4f_moments_μB_per_formula_unit": 3.0, "magnetisation_without_4f_moments_T": 0.23, "site_moments_without_4f_moments_μB": {"Co": 2.62, "O9": 0.05}, "list_of_orders": [{"order": "spins opposed in none of the Co–Co pairs at 3.23 Å, all at 5.01 Å, all at 6.94 Å and none at 7.38 Å", "energy_meV_per_magnetic_atom": 0.0}, {"order": "spins opposed in none of the Co–Co pairs at 3.23 Å, all at 5.01 Å, none at 6.94 Å and all at 7.38 Å", "energy_meV_per_magnetic_atom": 0.0}, {"order": "spins opposed in none of the Co–Co pairs at 3.23 Å, none at 5.01 Å, all at 6.94 Å and all at 7.38 Å", "energy_meV_per_magnetic_atom": 0.0}, {"order": "spins opposed in none of the Co–Co pairs at 3.23 Å, half at 5.01 Å, half at 6.94 Å and all at 7.38 Å", "energy_meV_per_magnetic_atom": 0.0}, {"order": "parallel spins", "energy_meV_per_magnetic_atom": 0}, {"order": "spins opposed in all of the Co–Co pairs at 3.23 Å, all at 5.01 Å, none at 6.94 Å and all at 7.38 Å", "energy_meV_per_magnetic_atom": 1.2}]}, "structure": {"cell": {"a": 8.484, "b": 7.591, "c": 12.187, "beta": 129.92}, "sites": [["Ho", "4e", 0.0589, 0.1843, 0.2418], ["Co", "4e", 0.4684, 0.5967, 0.8692], ["B", "4e", 0.0825, 0.6752, 0.6023], ["B", "4e", 0.151, 0.6024, 0.9893], ["B", "4e", 0.2801, 0.0325, 0.0569], ["B", "4e", 0.3356, 0.5729, 0.252], ["B", "4e", 0.4748, 0.188, 0.9097], ["O", "4e", 0.0245, 0.7322, 0.9764], ["O", "4e", 0.0999, 0.1113, 0.921], ["O", "4e", 0.114, 0.5564, 0.8686], ["O", "4e", 0.1874, 0.7038, 0.2258], ["O", "4e", 0.2295, 0.5281, 0.6481], ["O", "4e", 0.3053, 0.5325, 0.1201], ["O", "4e", 0.31, 0.0932, 0.7988], ["O", "4e", 0.3307, 0.6245, 0.5104], ["O", "4e", 0.4191, 0.1519, 0.4274], ["O", "4e", 0.4589, 0.1478, 0.1416]], "relaxed_in": "r²SCAN+U (U = 2.3 eV on Co)", "starting_structure": "a measured one from the Crystallography Open Database"}, "ground_state": {"method": "r²SCAN+U", "program": "our DFT code", "energy_above_hull_meV_per_atom": 2}, "notes_on_the_results": {"notes": ["By their coarse meshes of k-points, the list's energies can be several meV off.", "The magnetic order is undecided, since the lowest states are too close to rank with confidence. One of them has opposed spins and no net moment, and the values are for another.", "This is the lowest state found from 15 collinear starts. The list's distances and energies, per Co, are from rougher runs with fewer k-points, on the structure relaxed from parallel spins. With the full k-points, and relaxed only where that promised a gain, the best other state lies within 0.1 meV per Co of it. The list leaves out further states, from 0.0 up.", "The electrons with a U may settle in several states, and this is the lowest that a search found in this cell."]}}